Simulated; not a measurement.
{"formula": "La2MgNiO6", "space_group": "R-3", "property": "dielectric response", "method": {"name": "r²SCAN+U (U = 2.4 eV on Ni) perturbation theory, at 0 K", "program": "dft", "known_error": "In our tests against measurements, in r²SCAN without a U, electronic permittivities over 5, in transition metals' compounds, were typically 16% too high (12 crystals), and static ones from 20 to 40 were 16% off (20, mostly measured at room temperature)."}, "notes": ["The indices and the reflectance, at normal incidence, hold well below the gap and above the vibrations, and the polarisability is by Clausius and Mossotti's relation. A single permittivity is a mean over directions, and the single index and the reflectance follow from the mean electronic permittivity. The principal indices are listed lowest first, and the birefringence is their spread.", "Tensors have x along a and y in the plane of a and b, and a Born tensor is that of the atom at its site's listed position, with a row for each direction of the field.", "The listed frequencies are harmonic, at Γ and transverse, with each degenerate set given once. Stability away from Γ wasn't calculated.", "The remaining notes are on the crystal's structure and ground state.", "In a compound of low-spin Fe, Co or Ni without moments, the gap in r²SCAN+U can be too wide as well as too narrow."], "caution": "Some of these results are doubtful; see the notes after them.", "structure": {"cell": {"a": 5.476, "c": 13.177}, "sites": [["La", "6c", 0, 0, 0.2508], ["Mg", "3a", 0, 0, 0], ["Ni", "3b", 0, 0, 0.5], ["O", "18f", 0.0152, 0.4569, 0.2475]], "relaxed_in": "r²SCAN+U (U = 2.4 eV on Ni)", "starting_structure": "a calculated one from the Materials Project"}, "values": {"static_permittivity": 23.2, "electronic_permittivity": 6.0, "ionic_permittivity": 17.2, "refractive_index": 2.45, "principal_refractive_indices": [2.434, 2.457, 2.457], "birefringence": 0.023, "reflectance_below_the_gap": 0.177, "electronic_polarisability_Å3_per_formula_unit": 17.0, "static_permittivity_tensor": [[21.5, 0, 0], [0, 21.5, 0], [0, 0, 26.5]], "electronic_permittivity_tensor": [[6.04, 0, 0], [0, 6.04, 0], [0, 0, 5.93]], "born_charges_e": [{"site": "La", "mean": 4.31, "tensor": [[4.43, 0.23, 0], [-0.23, 4.43, 0], [0, 0, 4.06]]}, {"site": "Mg", "mean": 2.81, "tensor": [[2.83, -0.45, 0], [0.45, 2.83, 0], [0, 0, 2.78]]}, {"site": "Ni", "mean": 2.07, "tensor": [[2.11, -0.09, 0], [0.09, 2.11, 0], [0, 0, 2.0]]}, {"site": "O", "mean": -2.25, "tensor": [[-2.2, -0.23, 0.31], [-0.26, -2.4, 0.28], [0.31, 0.34, -2.15]]}], "infrared_active_frequencies_cm-1": [143, 172, 288, 355, 372, 384, 432, 455, 615, 627], "permittivity_that_each_adds": [5.8, 7.58, 0.06, 0.62, 1.56, 0.05, 0.02, 0.45, 0.38, 0.63], "other_optical_frequencies_cm-1": [65, 129, 160, 227, 386, 427, 576, 702], "highest_polar_longitudinal_frequency_cm-1": 699}, "ground_state": {"method": "r²SCAN+U", "program": "dft", "energy_above_hull_meV_per_atom": 0, "magnetic_order": "none"}, "notes_on_the_results": {"notes": ["The k-mesh may be coarse for the vibrations. It wasn't refined further, since a small error in their forces would change the static permittivity by under 4%.", "Of the 17.2 that the ions add to the mean permittivity, 7.58 comes from the vibration at 172 cm⁻¹ (kinetic energy 37% La, 37% O and 22% Ni), 5.80 from that at 143 cm⁻¹ (41% O, 38% La and 19% Ni) and 1.56 from that at 372 cm⁻¹ (79% Mg and 19% O). The polar vibrations' mean frequency, weighted by what each adds and taken over inverse squares, is 175 cm⁻¹.", "The lowest optical vibration's kinetic energy is 88% O and 12% La, and the highest one's 100% O.", "The structure's symmetry forbids piezoelectricity."]}, "run_times": {"this_property": ["r²SCAN+U DFPT Γ-point phonons, permittivity and Born charges with their ground state (10 atoms, 5×5×5 k-mesh, further k-points of its own for the field's response): 40 s on 16 vCPUs (AMD EPYC)."]}}